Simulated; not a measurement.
{"formula": "Rb2CaThO4", "space_group": "P2/m", "property": "spin–orbit splittings at the band edges", "method": {"name": "r²SCAN with spin–orbit coupling", "program": "dft", "known_error": "In our tests on 11 semiconductors with no atom heavier than tellurium, r²SCAN's split-off energies were typically 5% under the measured ones (in Carrier and Wei, arXiv:cond-mat/0403409), while its gaps are usually too narrow, and its spin splittings have had only one test against measurement (Sakano et al., arXiv:1205.3005)."}, "notes": ["The bands, and so the gap, were made self-consistent with spin–orbit coupling, with no atom moved.", "The crystal has an inversion, which with time reversal keeps every level twofold, so no band's spins are split.", "Coordinates of k are in the reciprocal axes of the conventional cell.", "The remaining notes are on the crystal's structure and ground state.", "The gap in r²SCAN is typically 20 to 30% too narrow, by our tests.", "With spin–orbit coupling a gap in r²SCAN is usually too narrow, so it needn't be nearer the real one than the gap without."], "structure": {"cell": {"a": 6.174, "b": 3.662, "c": 6.846, "beta": 107.6}, "sites": [["Rb", "1a", 0, 0, 0], ["Rb", "1e", 0.5, 0.5, 0], ["Ca", "1f", 0, 0.5, 0.5], ["Th", "1g", 0.5, 0, 0.5], ["O", "2m", 0.2422, 0, 0.6782], ["O", "2n", 0.2836, 0.5, 0.3184]], "relaxed_in": "r²SCAN", "starting_structure": "a calculated one from the Alexandria database"}, "values": {"r²SCAN_gap_without_the_coupling_eV": 3.65, "r²SCAN_gap_with_the_coupling_eV": 3.52, "valence_top_at": "zone-boundary point k = (0.5, 0.5, −0.5)", "conduction_bottom_at": "Γ", "valence_spin_splitting_meV": 0, "valence_spin_splitting_coefficient_α_eV_Å": 0, "conduction_spin_splitting_meV": 0, "conduction_spin_splitting_coefficient_α_eV_Å": 0}, "ground_state": {"method": "r²SCAN", "program": "dft", "energy_above_hull_meV_per_atom": 22, "magnetic_order": "none"}, "notes_on_the_results": {"notes": ["Without the coupling, the valence edge at the zone-boundary point k = (0.5, 0.5, −0.5) has three levels within 742 meV. With it, the second pair of levels there lies 536 meV lower than the first, and the third 1.10 eV lower. The closest fit to one threefold level has a split-off energy of 672 meV. That doesn't count as a value, since levels so far apart may be unrelated, and fit by chance.", "Without the coupling, the conduction edge isn't a threefold level that lies clear of the other bands, so it gets no split-off energy."]}, "run_times": {"this_property": ["r²SCAN+SOC single point with band energies (8 atoms, 60 k-points, with a search for the band edges over many further k-points): 16 s on 16 vCPUs (Intel Xeon)."]}}